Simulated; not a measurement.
{"formula": "K2NaAlF6", "space_group": "Fm-3m", "property": "lattice thermal conductivity", "of": {"temperature_K": 600}, "method": {"name": "the phonons' Boltzmann equation with three-phonon, four-phonon and isotope scattering, and wave-like tunnelling between branches, on forces from r²SCAN", "program": "The DFT code, phono3py 4.13 and FourPhonon 1.3, with our own scripts for the force constants", "known_error": "In our tests near 300 K, some in PBEsol, crystals that were too anharmonic for this method or had imaginary modes came out at 0.3 to 4 times the measured value."}, "notes": ["Wavevectors q are in the reciprocal axes of the conventional cell.", "The remaining notes are on the crystal's structure and ground state.", "The gap of a halide in r²SCAN is typically 25 to 35% too narrow, by our tests."], "caution": "Some of these results are doubtful; see the notes after them.", "structure": {"cell": {"a": 8.084}, "sites": [["K", "8c", 0.25, 0.25, 0.25], ["Na", "4a", 0, 0, 0], ["Al", "4b", 0.5, 0.5, 0.5], ["F", "24e", 0.2758, 0, 0]], "relaxed_in": "r²SCAN", "starting_structure": "a measured one from the Crystallography Open Database"}, "values": {"conductivity_W_per_m_K": null}, "ground_state": {"method": "r²SCAN", "program": "dft", "energy_above_hull_meV_per_atom": 0, "magnetic_order": "none"}, "notes_on_the_results": {"notes": ["The conductivity isn't settled, since at 600 K the calculated widths of its phonons are on average 19.3% of their frequencies, counting none as over 100%, and we trust this perturbation theory only up to 8%. Without four-phonon scattering, whose calculated rates are unsure once they are so high, the mean width would be 6.2%. The fitted force constants give no imaginary phonon.", "The solution itself came to 1.02 W/(m K), as a mean over directions. That and the figures below may be far off, and count as no values. In our tests, crystals that were too anharmonic mostly came out at 0.4 to 0.9 times their measured conductivities, but CuI at 4 times. The force constants were fitted to the forces in 52 randomly displaced supercells, with Born charges found by perturbation theory with r²SCAN.", "The heat capacity is 2.99 MJ/(m³ K). In displacements as large as classical thermal motion's, the cubic forces are 26% of the harmonic ones. The strongest bonds set that figure, which says little of a loosely held atom. Over all the modes, most of which carry little heat, the phonons' widths are on average 19.3% of their frequencies, and would be 6.2% without four-phonon scattering. Four-phonon collisions make 39% of the scattering of those that carry the heat.", "Half of the heat is carried by phonons below 53 cm⁻¹, and nine tenths below 310, in a spectrum that reaches 665 and whose widest gap runs from 459 to 554. Half is carried by free paths of over 5.5 nm, in modes that hold 0.62% of the heat capacity. Half is carried by phonons that are faster than 3.0 km/s, and half by those that live longer than 2.0 ps. These medians follow whichever modes still carry the heat, so more scattering can raise them.", "By frequency, in steps of 50 cm⁻¹ from zero, the shares of the heat are 42, 35, 8, 2, 1, 1, 2, 2 and 3%, with 3% above 450. By branch, counted from the lowest at each wavevector, the first 6 carry 24, 31, 21, 1, 1 and 5%, and the other 24 together 19%.", "These are the 8 modes with the largest shares of the heat on this mesh of 729 wavevectors, each with its number of equivalent wavevectors, its frequency, speed and lifetime, and their joint share: branch 3 at q = (1/9, 1/9, 1/9), ×8, 44 cm⁻¹, 5.4 km/s, 3.4 ps, 9.9%; branch 3 at q = (2/9, 0, 0), ×6, 53 cm⁻¹, 5.4 km/s, 3.8 ps, 7.8%; branch 2 at q = (1/9, 1/9, 1/9), ×8, 27 cm⁻¹, 3.3 km/s, 5.5 ps, 6.2%; branch 1 at q = (1/9, 1/9, 1/9), ×8, 27 cm⁻¹, 3.3 km/s, 5.5 ps, 6.2%; branch 2 at q = (1/3, 1/9, 1/9), ×24, 49 cm⁻¹, 3.1 km/s, 2.3 ps, 4.7%; branch 2 at q = (2/9, 2/9, 0), ×12, 45 cm⁻¹, 3.2 km/s, 3.7 ps, 4.5%; branch 1 at q = (1/3, 1/9, 1/9), ×24, 48 cm⁻¹, 2.9 km/s, 1.9 ps, 3.5%; branch 2 at q = (1/3, 1/3, 1/9), ×24, 66 cm⁻¹, 2.7 km/s, 2.0 ps, 2.9%. The modes nearest Γ also stand for the longer waves that the mesh misses, so their shares, and those of the lowest frequencies, depend on the mesh. The four-phonon rates are sampled at random, so the lifetime and share of a mode that is scattered mostly that way can be far off.", "It would be 99% higher without four-phonon scattering, the same with one isotope of each element, and the same by relaxation times. The rise without four-phonon scattering is more than those collisions' share suggests, partly since it rests on modes with little other scattering, which are sampled coarsely. Tunnelling between modes gives 40% of it, or 0.40 W/(m K), which is left out of the shares of the heat above. Our own correction for the longest sound waves, which phono3py's mesh samples poorly, gives 10% of the conductivity. In grains of 100 nm, whose walls scatter every phonon, it is 0.96 W/(m K), or 94% as much. That includes 0.40 W/(m K) of tunnelling, which was calculated again with the walls' scattering added to the modes' widths. Of the heat in those grains, tunnelling aside, half is carried below 56 cm⁻¹ and nine tenths below 318, and the lowest three branches carry 72%. Tunnelling isn't calculated again for the mean values without four-phonon scattering and with one isotope of each element, but is held at 0.40 W/(m K).", "By the fitted force constants, the lowest optical mode at Γ is 65 cm⁻¹, with 100% of its kinetic energy on F; and the lowest mode of the waves that double the cell, at X, is 68 cm⁻¹, moving the atoms mostly across the wavevector, with 100% of its kinetic energy on F. A mode can be low because its atoms are heavy, so these shares needn't show which atom is held most loosely.", "At 600 K its phonons are strongly damped. Heat then also shifts their frequencies, which is left out, and can change the value by a third or more.", "A separate calculation of its harmonic spectrum, by frozen waves, found no imaginary mode at its own wavevectors."]}, "run_times": {"this_property": ["Drawing of randomly displaced supercells: 1 s on 4 vCPUs (AMD EPYC).", "r²SCAN single point, 40 runs: from 9 s (30 atoms, 9 k-points) to 24 s (50 atoms, 2×2×2 k-mesh) on 4 vCPUs (AMD EPYC), summing to 11 min.", "r²SCAN single point, 16 runs (50 atoms): from 6 s to 11 s (both of those: 9 k-points) on 16 vCPUs (AMD EPYC), summing to 2.3 min.", "r²SCAN DFPT permittivity and Born charges with their ground state (10 atoms, 4×4×4 k-mesh, further k-points of its own for the field's response): 10 s on 4 vCPUs (AMD EPYC).", "phono3py and FourPhonon, phonon Boltzmann transport with three-phonon scattering and randomly sampled four-phonon processes, after a fit of force constants to given forces (10 atoms, 729 three-phonon q-points): 54 s on 16 vCPUs (Intel Xeon).", "Together these used 95 vCPU-minutes."]}}